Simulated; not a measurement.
{"formula": "SbSiTe3", "space_group": "R-3", "property": "point defect", "of": {"defect": "Si vacancy"}, "method": {"name": "HSE06 supercell at one k-point, with the atoms held where r²SCAN+rVV10 left them after a search in PBEsol, and corrected for its size", "program": "VASP 6.6.1, with our DFT code for the band gap and the permittivities, and pydefect 0.10.1 for the correction", "known_error": "This sort of defect wasn't checked systematically, but donors' levels deeper than 0.1 eV were 0.3 eV from measured ones on average, and anion vacancies' 0.5 eV."}, "notes": ["Charges from +2 to −4 were calculated, in a supercell of 50 atoms whose images lie 11.0 Å apart. There, at one mean-value k-point, away from Γ, VASP relaxed 18 defect structures with PBEsol, and then, with r²SCAN+rVV10, the best at each charge that the defect held. A relaxation stops, often at its first step in the second functional, once it is predicted to gain under 4 meV more in the first or 8 meV in the second, and that gain is counted. One that runs out of steps may have up to 50 meV left. The size correction (after Kumagai and Oba) uses a static permittivity of 11 to 45 by axis.", "Only the nearest neighbours are listed, so longer bonds may be left out.", "The remaining notes are on the crystal's structure and ground state.", "Without spin–orbit coupling, a narrow gap in r²SCAN+rVV10 of a compound of Sb, Te, Hg or Tl can be too wide as well as too narrow.", "With spin–orbit coupling a gap in r²SCAN+rVV10 is usually too narrow, so it needn't be nearer the real one than the gap without."], "caution": "Some of these results are doubtful; see the notes after them.", "values": {"host_band_gap_eV": 0.92}, "structure": {"cell": {"a": 7.204, "c": 21.642}, "sites": [["Sb", "6c", 0, 0, 0.1666], ["Si", "6c", 0, 0, 0.4468], ["Te", "18f", -0.0001, 0.3321, 0.5904]], "relaxed_in": "r²SCAN+rVV10", "starting_structure": "a calculated one from the Open Quantum Materials Database"}, "ground_state": {"method": "r²SCAN+rVV10", "program": "our DFT code", "energy_above_hull_meV_per_atom": 0, "magnetic_order": "none"}, "notes_on_the_results": {"notes": ["VASP then ran HSE06 on two of the defect's structures and on the perfect cell, with the atoms held. Those are the states that were stable in r²SCAN or might become so, and the hybrid hasn't tested any other charge. The valence-band top is the perfect cell's highest level, moved by r²SCAN's step from its k-point to the true top, and the gap of 0.9 eV is HSE06's by our DFT code. These values leave out spin–orbit coupling, which narrows the ground state's gap by 0.22 eV.", "As the Fermi level rises through the gap, the defect's charge seems to go from 0 to −1, then −2, then −4. (0/−1) isn't settled: at a charge of 0, a further hole may well be held like the one before it, but this method can't show by how much. (−1/−2) isn't settled: at a charge of −1, its hole might trap itself in so polar a crystal, and no distortion that would trap it was calculated. (−2/−4) isn't settled: at a charge of −3, its hole might trap itself in so polar a crystal, and no distortion that would trap it was calculated. Whatever that state's energy, the charges −2 and −4 cross 0.71 eV above the valence-band top and 0.21 eV below the conduction-band bottom. The charge of −2 may not be stable at all, since the state at a charge of −3 may lie lower. It isn't known whether the defect can turn positive.", "Counting from the valence-band top, the study from r²SCAN+rVV10's energies, in the same gap, has (0/−1) not settled; (−1/−2) not settled; (−2/−4) unsettled at 0.69 eV. Not all of that study's levels are settled.", "At a charge of −2, one Si atom nearby moves 1.1 Å, to lie between two empty sites, and then has 6 Te at 2.71 to 2.79 Å. At a charge of −4, one Si atom nearby moves 1.2 Å, to lie between two empty sites, and then has 6 Te at 2.86 to 2.89 Å.", "The study in r²SCAN has these doubts, which the hybrid hasn't tested. Two or more of the vacancy's holes can bond the anions around it in many ways, and the search began from few of those. In our tests on cations' vacancies a wider one lowered some states by over 1 eV, and changed the stable charges of 25 of 38, mostly by adding a positive one low in the gap. So at the charges that hold that many holes the energy may be too high, and a stable charge or a level may be missing or wrong."]}, "run_times": {"this_property": ["Our DFT code, r²SCAN single point, 2 runs (10 atoms): 11 s (32 k-points) and 14 s (5×5×5 k-mesh) on 4 vCPUs (Intel Xeon).", "Our DFT code, r²SCAN single point with band energies, 5 runs (10 atoms): from 12 s (4×4×4 k-mesh, bands at 4 k-points) to 41 s (81 k-points, bands at 90 k-points) on 4 vCPUs (Intel Xeon), summing to 1.7 min.", "Our DFT code, HSE06 single point with band energies (10 atoms, 4×4×4 k-mesh, bands at 2 k-points): 79 s on 16 vCPUs (AMD EPYC).", "Our DFT code, r²SCAN DFPT Γ-point phonons, permittivity and Born charges with their ground state (10 atoms, 5×5×5 k-mesh, further k-points of its own for the field's response): 8.8 min on 4 vCPUs (Intel Xeon 6975P-C).", "pydefect, finite-size charge corrections, 21 runs: 2 to 3 s each on 4 vCPUs (AMD EPYC), summing to 46 s.", "Its runs, timed or not, include those on the perfect crystal, and the semilocal search for the defect's structures."]}}